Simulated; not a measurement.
{"material": "amorphous Zr₃₅Te₆₅ oxide", "nominal_atomic_percent": {"O": 66.67, "Te": 21.67, "Zr": 11.67}, "how_its_cells_were_made": "The learned potential PET-MAD-S 1.6 cooled 6 melts of about 102 atoms (starting temperature 3300 to 4200 K) at 72 to 93 K/ps, with its pressure corrected to DFT's, to 45% of their starting temperature, and then to 300 K in a few ps. VASP, in r²SCAN+rVV10 without spin, then relaxed each glass's atoms and volume at 0 K. Springs kept the hot anions from pairing. So fast a quench leaves more disorder than a real glass has, and the composition may really crystallise or unmix.", "cell": "Number 3 of 6. One cell's values scatter about the glass's.", "atoms_in_the_cell": {"O": 68, "Te": 22, "Zr": 12}, "structure": {"method": "A learned potential's quench, last relaxed in r²SCAN+rVV10 by our DFT code.", "cubic_cell_side_angstrom": 11.569, "positions_angstrom": {"O": [[1.06, 8.53, 7.24], [10.25, 11.15, 7.95], [9.48, 10.48, 0.43], [8.95, 8.56, 2.17], [6.15, 0.56, 8.37], [7.24, 3.14, 8.65], [7.36, 8.47, 6.44], [0.58, 5.88, 6.2], [0.62, 1.35, 0.96], [6.28, 1.24, 4.08], [9.74, 7.67, 9.28], [4.57, 6.47, 11.05], [6.12, 4.03, 10.66], [10.3, 1.68, 6.02], [0.44, 5.87, 9.92], [11.27, 9.72, 10.07], [5.94, 3.9, 3.2], [1.84, 8.16, 10.27], [4.63, 7.4, 8.65], [10.18, 4.45, 5.41], [3.8, 3.96, 0.39], [7.72, 5.91, 5.96], [9.95, 7.76, 6.46], [6.34, 8.15, 1.14], [9.18, 9.84, 4.69], [1.67, 3.37, 10.32], [3.5, 8.56, 1.26], [4.7, 10.91, 0.85], [11.56, 8.56, 0.94], [11.56, 8.21, 4.49], [7.23, 6.41, 11.18], [2.95, 10.54, 8.27], [4.15, 9.22, 10.15], [7.19, 8.4, 9.0], [6.85, 6.45, 3.09], [6.79, 5.84, 8.66], [9.16, 5.15, 8.01], [10.58, 3.59, 11.25], [3.97, 5.55, 2.69], [6.72, 10.05, 10.9], [2.93, 1.7, 2.58], [9.92, 6.44, 0.3], [1.1, 5.08, 0.98], [11.33, 2.23, 8.48], [0.53, 1.42, 3.85], [5.6, 2.73, 6.41], [8.12, 4.65, 1.42], [2.67, 4.28, 5.07], [7.46, 11.4, 6.15], [4.69, 7.74, 3.85], [9.75, 2.97, 2.21], [6.89, 10.92, 2.1], [2.98, 6.21, 7.2], [4.41, 4.38, 8.48], [3.81, 8.75, 6.33], [1.5, 6.29, 3.5], [5.4, 1.91, 1.26], [0.1, 4.21, 3.34], [1.61, 0.7, 9.87], [9.83, 6.1, 2.89], [6.7, 9.42, 4.0], [4.72, 1.64, 10.3], [9.97, 0.8, 10.28], [8.3, 3.37, 4.23], [3.75, 10.14, 3.7], [4.67, 0.03, 6.0], [3.34, 1.8, 7.81], [9.24, 0.86, 3.56]], "Te": [[7.81, 4.57, 9.77], [4.79, 1.73, 5.07], [5.02, 5.9, 7.59], [11.2, 9.13, 6.1], [8.08, 8.28, 4.72], [3.15, 8.59, 4.57], [5.42, 5.18, 0.47], [3.79, 1.99, 0.37], [6.44, 0.04, 0.35], [2.14, 4.6, 3.03], [5.42, 5.61, 3.94], [2.76, 9.49, 11.4], [1.86, 4.72, 6.76], [9.77, 1.42, 7.79], [9.62, 10.54, 9.94], [8.53, 4.28, 6.36], [1.94, 0.58, 8.06], [1.96, 5.15, 10.79], [10.4, 9.69, 1.86], [1.46, 0.59, 2.47], [7.68, 3.08, 2.48], [6.02, 10.75, 7.14]], "Zr": [[5.99, 8.14, 10.51], [5.27, 2.43, 8.55], [10.37, 2.53, 4.13], [5.29, 9.36, 2.31], [7.75, 11.37, 4.08], [8.37, 7.27, 7.88], [2.86, 8.56, 8.21], [8.14, 6.8, 1.45], [0.06, 2.04, 10.63], [10.52, 4.67, 1.33], [11.15, 6.12, 4.35], [11.16, 7.6, 10.59]]}}, "density": {"method": "The volume that VASP's r²SCAN+rVV10 gave after the learned potential's quench.", "known_error": "It was 4% from the measured density (root mean square) in 45 oxide glasses and dense films.", "g_per_cm3": 5.35}, "thermal_conductivity": {"method": "Calculated by the harmonic theory of Allen and Feldman, in r²SCAN+rVV10 without spin, by our plane-wave PAW DFT code. That relaxed the cell's atoms again at its volume, to 0.003 eV/Å, and found its force constants by perturbation theory, at 500 eV and Γ. They were interpolated to 4×4×4 wavevectors, with the long-ranged forces of the Born charges. A mode's diffusivity sums its couplings to the others by the heat flux, and we gave that sum's delta function a Gaussian's standard deviation of 0.95 meV, which is four spacings of the lower half of the modes. The modes have Bose–Einstein statistics, and the structure is frozen at every temperature. Anharmonicity, the long free paths of sound waves, any electrons' heat and a film's interfaces are left out.", "known_error": "It usually reads low, and it failed its check on films. For about 55 bulk oxide glasses at room temperature, it gave a median 0.8 of the measured value, and 0.65 to 1.1 for eight in ten. About a quarter of those were measured as diffusivities, which we multiplied by our own heat capacities. For 19 oxide and nitride films the median was 0.8 too, but that range was 0.5 to 1.6, and it predicted the changes between one laboratory's films no better than assuming none. In–Zn and In–Ga–Zn oxides read 0.45 to 0.75, and no oxide of Hf or Zr could be checked. Other temperatures are nearly unchecked, and the cold values can be much lower still, as Si₃N₄'s was at 100 K.", "cautions": ["Some of these results are doubtful; see the notes after them."], "at_300_k_w_per_m_k": 0.573, "along_x_y_and_z_at_300_k_w_per_m_k": [0.542, 0.538, 0.638], "by_temperature_w_per_m_k": {"100 K": 0.313, "150 K": 0.414, "200 K": 0.485, "250 K": 0.536, "300 K": 0.573, "400 K": 0.62, "500 K": 0.646, "600 K": 0.663}, "notes_on_the_results": {"cautions": ["In this cell, some interpolated modes away from Γ are imaginary, and are left out."]}}, "dielectric_response": {"method": "Perturbation theory in r²SCAN+rVV10 by our DFT code, on a shifted 2×2×2 mesh, with the ions' part from the harmonic modes at Γ. One soft mode can dominate that part in a cell.", "known_error": "These weren't themselves checked against measurements. In 356 oxide cells both constants were a median 2% above those of a method in VASP, whose static constant erred by about 25% against measured oxides. That one was 1.6 to 1.8 times too high for five of nine films with much La or Zr, and only 0.4 to 0.6 of the four highest measured constants, those of Nb₂O₅, SrTa₂O₆, LaLuO₃ and a bismuth borate.", "electronic_dielectric_constant": 4.38, "static_dielectric_constant": 21.0, "mean_born_charges_e": {"O": -2.23, "Te": 3.94, "Zr": 5.43}}, "run_times": ["r²SCAN+rVV10 relaxation, perturbation theory with a field and Allen–Feldman sums in our DFT code (102 atoms): 678 s on 16 vCPUs (AMD EPYC)."]}